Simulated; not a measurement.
{"formula": "CsLuFeO3", "space_group": "Cmcm", "property": "electric field gradients and quadrupole couplings", "method": {"name": "r²SCAN+U (U = 2.5 eV on Fe)", "program": "dft", "known_error": "In our tests on 74 crystals, none a known magnet or with a U, 83 quadrupole couplings lay typically 10% from the measured ones, but small ones can be far off, and in four salts with nearly degenerate d orbitals Fe's Mössbauer splittings were mostly 1.6 to 3 times too large."}, "notes": ["The gradients are for atoms at rest. Vzz is the tensor's principal value of largest size. A coupling is the size of eQVzz/h, for the isotope's tabulated quadrupole moment Q (Stone, IAEA, INDC(NDS)-0833, 2021). A site's number counts its element's sites in the structure's order.", "Spin–orbit coupling is left out, which can move the gradients at and beside Lu. In our tests it moved some heavy elements' by next to nothing, and Bi's in Bi₂Se₃ by over half.", "The gradients are those of the magnetic state, whose order, uneven filling of the orbitals or slight distortion can give a site a gradient or an asymmetry that the structure's symmetry forbids. Where it makes a site's atoms differ, the largest is given. An NQR line leaves out the hyperfine field of that order, which would split it.", "The remaining notes are on the crystal's structure and ground state.", "In our tests on oxides, the gap in r²SCAN with a U missed measured ones by 0.5 eV on average, and was about as often too wide as too narrow.", "r²SCAN+U can choose the wrong magnetic order, or give one to a crystal that really has none."], "caution": "The crystal's structure or ground state is in some doubt; see the notes after the results.", "structure": {"cell": {"a": 3.516, "b": 13.501, "c": 8.985}, "sites": [["Cs", "4c", 0, 0.2708, 0.25], ["Lu", "4a", 0, 0, 0], ["Fe", "4c", 0, 0.5398, 0.25], ["O", "4c", 0, 0.9632, 0.25], ["O", "8f", 0, 0.4001, 0.5511]], "relaxed_in": "r²SCAN+U (U = 2.5 eV on Fe)", "starting_structure": "a calculated one from the Open Quantum Materials Database"}, "values": {"sites": {"Cs": {"Vzz_1e21_V_per_m2": 9.89, "asymmetry": 0.14, "isotope": "133Cs", "quadrupole_coupling_size_MHz": 0.82, "highest_NQR_line_MHz": 0.175}, "Lu": {"Vzz_1e21_V_per_m2": -19.5, "asymmetry": 0.56, "isotope": "175Lu", "quadrupole_coupling_size_MHz": 1646, "highest_NQR_line_MHz": 341}, "Fe": {"Vzz_1e21_V_per_m2": 25.5, "asymmetry": 0.33}, "O1": {"Vzz_1e21_V_per_m2": 3.46, "asymmetry": 0.61, "Vzz_axis": "along a", "isotope": "17O", "quadrupole_coupling_size_MHz": 2.14, "highest_NQR_line_MHz": 0.605}, "O2": {"Vzz_1e21_V_per_m2": 3.55, "asymmetry": 0.14, "Vzz_axis": "towards a neighbouring Fe", "isotope": "17O", "quadrupole_coupling_size_MHz": 2.2, "highest_NQR_line_MHz": 0.657}}}, "ground_state": {"method": "r²SCAN+U", "program": "dft", "energy_above_hull_meV_per_atom": 180, "magnetic_order": "antiferromagnetic"}, "notes_on_the_results": {"notes": ["By Löwdin's projections, O1's p orbital along the axis of Vzz holds 1.66 electrons, and the two across it 1.71 each on average; O2's p orbital along the axis of Vzz holds 1.64 electrons, and the two across it 1.71 each on average. These counts move charge from anions to cations, so they compare only between sites with like neighbours, and to about 0.03 electron. In our tests an imbalance of under 0.2 electron followed the gradient poorly.", "The remaining notes are on the crystal's structure and ground state.", "Started from a learned potential's guess instead, DFT relaxes the crystal into another form, with space group Cmcm and 18.13 Å³ per atom, which is 61 meV per atom lower, and which the energy above the hull doesn't count.", "The electrons with a U may settle in several states, and this is the lowest that a search found in this cell."]}, "run_times": {"this_property": ["r²SCAN+U single point with electric field gradients (24 atoms, 108 k-points, spin-polarised): 27 s on 16 vCPUs (AMD EPYC).", "r²SCAN+U single point (24 atoms, 108 k-points, spin-polarised): 76 s on 16 vCPUs (Intel Xeon).", "Together these used 27 vCPU-minutes."]}}